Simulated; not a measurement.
{"formula": "Sc4Zn3Ge", "space_group": "R-3m", "property": "optical response and colour of a metal", "method": {"name": "r²SCAN", "program": "dft", "known_error": "In our tests on 21 metals, its reflectance near 633 nm missed the measured one by 4 percentage points in the median, but by 19 to 28 in copper, TiN and AuAl₂, and in an earlier test by 38 in VN."}, "notes": ["The spectrum is that of independent particles, without local fields or spin–orbit coupling. The free electrons' damping isn't calculated, but taken as 0.1 eV. The transitions between bands are smeared by 0.1 eV, and their lifetimes, which would smooth peaks and dips, are left out.", "A reflectance is a flat surface's at normal incidence, and the colour is that of its mirror reflection in daylight. They and ε are means over polarisations. The film is free-standing and has that mean ε, and the sunlight is AM1.5G. The sphere is far smaller than the wavelength, and a value for a range is a mean over photon energy. The dip is the lowest clear local minimum from 390 to 750 nm, and its place is only rough.", "The lowest plasmon is taken as the first energy at which ε₁ rises through zero with an ε₂ under 2, or under 5 if that zero is sharp. The strongest peak of energy loss can lie far higher. Over 8 eV ε₁ often grazes zero, so the plasmon can be many eV wide, and another zero could have counted. Its energy hasn't been tested against measurement."], "values": {"unscreened_plasma_energy_of_free_electrons_eV": 3.27, "least_unscreened_plasma_energy_over_polarisations_eV": 3.22, "polarisation_of_plasmon_and_onset": "none, as they are those of the mean ε", "lowest_plasmon_eV": 14.27, "interband_onset_eV": null, "reflectance_percent": {"450 nm": 48, "550 nm": 50, "633 nm": 53, "650 nm": 54}, "permittivity_at_633_nm": {"ε1": 1.4, "ε2": 20}, "dip_in_reflectance": {"wavelength_nm": 430, "reflectance_percent": 47}, "interband_ε2": {"0.5 eV": 15, "0.75 eV": 21, "1 eV": 16, "1.25 eV": 26, "1.5 eV": 27, "2 eV": 19, "3 eV": 14, "5 eV": 9.5}, "colour_CIELAB": {"L*": 77, "a*": 0, "b*": 2, "C*": 2}, "sunlight_absorbed_by_an_opaque_piece_percent": 47, "daylight_through_a_10_nm_film_percent": 24, "width_of_hyperbolic_range_eV": 0.0, "absorption_of_a_small_sphere_in_water_um2_per_um3": {"400 to 700 nm": 15, "700 to 1350 nm": 4.4}, "mean_interband_ε2_from_800_to_2500_nm": 23}, "structure": {"cell": {"a": 4.695, "c": 23.116}, "sites": [["Sc", "6c", 0, 0, 0.1257], ["Sc", "6c", 0, 0, 0.3765], ["Zn", "3a", 0, 0, 0], ["Zn", "6c", 0, 0, 0.2569], ["Ge", "3b", 0, 0, 0.5]], "relaxed_in": "r²SCAN", "starting_structure": "a calculated one from the Alexandria database"}, "ground_state": {"method": "r²SCAN", "program": "dft", "energy_above_hull_meV_per_atom": 67, "magnetic_order": "none"}, "notes_on_the_results": {"notes": ["The free electrons' plasma energy is 3.27 eV (3.3 across c and 3.2 along c). The mean ε₁ first rises through zero at 0.53 eV, but with an ε₂ of 26 that is too damped to count as a plasmon. The lowest zero that is sharp, or has little loss, is the plasmon at 14.27 eV.", "Up to 8 eV, the mean ε₂ of the transitions between bands has local peaks of 29 at 0.6 eV, 28 at 1.4 eV and 11 at 5.6 eV. It is already over 1 at 0.3 eV, the lowest energy that is looked at, so no onset is given. A clear window, in which it stays under 1 just above the plasmon, is looked for only where the plasmon lies under 5 eV.", "At 633 nm, depending on the polarisation, it reflects 52% across c and 54% along c, a contrast of 2 points.", "Between 0.5 and 5 eV, a small sphere of it in water absorbs with its most prominent peak at 4.36 eV, where its cross-section for each volume is 50 μm² per μm³ and ε is −0.56 + 7.2i for the polarisation that absorbs most. The sphere's plasmon needs ε₁ near −3.5 and a small ε₂.", "From 4.08 eV to 4.41 eV, ε₁ is negative for one polarisation and positive for another, and that is the widest of several such stretches. But to count as hyperbolic it has to be larger in size than ε₂ in both, and no such range is 0.05 eV wide. Within that stretch it comes nearest at 4.36 eV, where ε is 0.64 + 7.8i across c and −0.56 + 7.2i along c."]}, "run_times": {"this_property": ["r²SCAN single point with independent-particle optics (8 atoms, 500 k-points, 113 bands, k·p interpolation between the k-points): 81 s on 4 vCPUs (AMD EPYC)."]}}